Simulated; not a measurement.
{"formula": "MgPt3O6", "space_group": "Cmmm", "property": "point defect", "of": {"defect": "Cl on O's site", "site": ["O", "4j", 0, 0.1482, 0.5]}, "method": {"name": "DD-RSH-CAM supercell at one k-point, with the atoms held where r²SCAN left them after a search in PBEsol, and corrected for its size", "program": "VASP 6.6.1, with our DFT code for the band gap and the permittivities, and pydefect 0.10.1 for the correction", "known_error": "Seventeen donors' levels were 0.19 eV from measured ones on average, but the six deeper than 0.1 eV were 0.4 off and the worst 1.7."}, "notes": ["Each charge's spin was chosen in PBEsol, at a k-point that splits degenerate levels, so a higher one may be the true one. Only the nearest neighbours are listed, so longer bonds may be left out."], "caution": "Some of these results are doubtful; see the notes after them.", "values": {"host_band_gap_eV": 1.48, "stable_charges": [1, 0], "further_charges_may_be_stable": true, "transition_levels": [{"charges": "+1/0", "above_valence_band_eV": null, "below_conduction_band_eV": null}]}, "structure": {"cell": {"a": 7.094, "b": 9.909, "c": 3.187}, "sites": [["Mg", "2a", 0, 0, 0], ["Pt", "2b", 0.5, 0, 0], ["Pt", "4f", 0.25, 0.25, 0.5], ["O", "4j", 0, 0.1482, 0.5], ["O", "8p", 0.2129, 0.3727, 0]], "relaxed_in": "r²SCAN", "starting_structure": "a calculated one from the Materials Project"}, "ground_state": {"method": "r²SCAN", "program": "our DFT code", "energy_above_hull_meV_per_atom": 0, "magnetic_order": "none"}, "notes_on_the_results": {"notes": ["Charges from +1 to −1 were calculated, in a supercell of 80 atoms whose images lie 9.5 Å apart. There, at one k-point, VASP relaxed ten defect structures with PBEsol, and then, with r²SCAN, the best at each charge that the defect held. A relaxation stops, often at its first step in the second functional, once it is predicted to gain under 4 meV more in the first or 8 meV in the second, and that gain is counted. One that runs out of steps may have up to 50 meV left. The size correction (after Kumagai and Oba) uses a static permittivity of 12.2 to 18.6 by axis. Of two sites it is on the one that is lowest at a charge of +1, by 0.51 eV in PBEsol. Its other charges were started only there, and on another site its levels may differ.", "VASP then ran DD-RSH-CAM on three of the defect's structures and on the perfect cell, with the atoms held. Those are the states that were stable in r²SCAN or might become so, and the hybrid hasn't tested any other charge. The valence-band top is the perfect cell's highest level, moved by r²SCAN's step from its k-point to the true top, and the gap of 1.5 eV is DD-RSH-CAM's by our DFT code. These values leave out spin–orbit coupling, which narrows the ground state's gap by 0.04 eV. DD-RSH-CAM's share of exact exchange falls from 100% at short range to 10% at long range, which is the inverse of the crystal's electronic permittivity, and is half way between at 0.3 Å. Where a band edge is made of d levels whose shell isn't full, DD-RSH-CAM's gap can be far too wide: by 1 to 3 eV in the monoxides from MnO to NiO (Liu et al., 2020, J. Phys.: Condens. Matter 32, 015502). In our tests it is 0.7 eV too wide in TiO₂, whose shell is empty, and in LiCoO₂, whose cobalt has no moment, it is 6.5 eV where HSE06 gives 4.2.", "A carrier that is widely spread in r²SCAN isn't shown to be localised in the hybrid. In so small a cell its exchange with itself and the size correction then make its level too deep, so that isn't settled.", "A charge of −1 isn't counted, since its last carriers may belong to the host, and stay near the defect only in so small a cell. But it may be a real state of the defect.", "As the Fermi level rises through the gap, the defect's charge seems to go from +1 to 0, then −1. (+1/0) isn't settled, and came out 1.08 eV above the valence-band top and 0.41 eV below the conduction-band bottom. (0/−1) isn't settled, and came out 1.10 eV above the valence-band top and 0.39 eV below the conduction-band bottom.", "Counting from the valence-band top, the study from r²SCAN's energies, in HSE06's gap of 1.3 eV, has (+1/0) shallow, about 0.13 eV from its own band's edge by a hydrogen-like model.", "At a charge of +1, it has 2 Pt at 2.25 Å, 2 Mg at 2.45 Å and 4 O at 2.67 Å, where O had 2 Pt at 2.04 Å, 2 Mg at 2.17 Å and 4 O at 2.59 Å. At a charge of 0, with one unpaired electron and 36% of the atoms' spin on two Pt, it has 2 Pt at 2.23 Å, 2 Mg at 2.46 Å and 4 O at 2.67 Å, where O had 2 Pt at 2.04 Å, 2 Mg at 2.17 Å and 4 O at 2.59 Å. At a charge of −1, with two unpaired electrons and 47% of the atoms' spin on two Pt, it has 2 Pt at 2.24 Å, 2 Mg at 2.46 Å and 4 O at 2.69 Å, where O had 2 Pt at 2.04 Å, 2 Mg at 2.17 Å and 4 O at 2.59 Å.", "At a charge of −1, DD-RSH-CAM leaves a force of 1.0 eV/Å, net of any in the perfect cell, on an atom, so that state might gain up to some tenths of an eV by relaxing.", "The remaining notes are on the crystal's structure and ground state.", "In our tests on compounds of Rh, Ir, Pd, Pt or Au with oxygen or a halogen, so narrow a gap in r²SCAN was typically 45 to 65% narrower than HSE06's, which may itself be too wide."]}, "run_times": {"this_property": ["Our DFT code, r²SCAN DFPT permittivity and Born charges with their ground state (10 atoms, 336 k-points, 1,344-point k-mesh for the field's response in a reduced basis): 6.0 min on 16 vCPUs (AMD EPYC).", "Our DFT code, RPA@r²SCAN dielectric matrix at one q-point with its ground state (10 atoms, 9 k-points, 1,006 empty bands, 150 eV screening cutoff): 6 s on 16 vCPUs (AMD EPYC).", "Our DFT code, DD-RSH-CAM single point (10 atoms, 150 k-points): 43 s on 16 vCPUs (Intel Xeon).", "Our DFT code, DD-RSH-CAM's screened stand-in single point with band energies (10 atoms, 150 k-points, bands at 5 k-points): 79 s on 16 vCPUs (Intel Xeon).", "Our DFT code, r²SCAN single point (10 atoms, 105 k-points): 5 s on 4 vCPUs (Intel Xeon).", "Our DFT code, HSE06 single point with band energies (10 atoms, 150 k-points, bands at 5 k-points): 49 s on 16 vCPUs (Intel Xeon).", "Our DFT code, r²SCAN single point with band energies (10 atoms, 150 k-points, bands at 4 k-points): 10 s on 4 vCPUs (Intel Xeon).", "Our DFT code, r²SCAN DFPT Γ-point phonons, permittivity and Born charges with their ground state (10 atoms, 336 k-points, 1,344-point k-mesh for the field's response in a reduced basis): 13 min on 16 vCPUs (Intel Xeon).", "pydefect, finite-size charge corrections, 12 runs: 2 to 3 s each on 4 vCPUs (AMD EPYC), summing to 27 s.", "Its runs, timed or not, include those on the perfect crystal, and the semilocal search for the defect's structures."]}}